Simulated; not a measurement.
{"formula": "Li4O(CO3)", "space_group": "Cm", "property": "band gap", "method": {"name": "HSE06, without phonons or spin–orbit coupling, but for the values that name the coupling", "program": "dft"}, "notes": ["Coordinates of k are in the reciprocal axes of the conventional cell."], "caution": "The crystal's structure or ground state is in some doubt; see the notes after the results.", "values": {"band_gap_eV": 6.19, "gap_type": "direct", "valence_top_at": "Γ", "conduction_bottom_at": "Γ", "least_direct_gap_eV": 6.19, "band_gap_with_spin_orbit_eV": 6.19}, "structure": {"cell": {"a": 7.593, "b": 7.494, "c": 3.143, "beta": 97.19}, "sites": [["Li", "2a", 0, 0, 0], ["Li", "2a", 0.3066, 0, 0.0945], ["Li", "4b", 0.1468, 0.2445, 0.5672], ["C", "2a", 0.6043, 0, 0.9708], ["O", "2a", 0.1547, 0, 0.547], ["O", "2a", 0.7498, 0, 0.8045], ["O", "4b", 0.0278, 0.3511, 0.0435]], "relaxed_in": "r²SCAN", "starting_structure": "a calculated one from the Materials Project"}, "ground_state": {"method": "r²SCAN", "program": "dft", "energy_above_hull_meV_per_atom": 74, "band_gap_eV": 5.04, "magnetic_order": "none"}, "notes_on_the_results": {"notes": ["The valence bands are as high at the zone-boundary point k = (0.5, 0.5, 0), to within 0.01 eV.", "Spin–orbit coupling doesn't change the gap in r²SCAN on this structure, and so is taken not to change HSE06's.", "The remaining notes are on the crystal's structure and ground state.", "Learned potentials relaxed some other structures of this formula and put them higher, and DFT didn't calculate them, so one may still be lower."], "on_the_method": {"known_error": "In our tests on 19 crystals other than halides to which it gave over 6 eV, HSE06 missed the measured gap, mostly an edge of absorption, by 0.65 eV on average, and was usually too narrow."}}, "run_times": {"this_property": ["HSE06 single point with band energies (9 atoms, 75 k-points, bands at 5 k-points): 13 s on 16 vCPUs (Intel Xeon).", "r²SCAN+SOC single point with band energies (9 atoms, 108 k-points, with a search for the band edges over many further k-points): 12 s on 16 vCPUs (Intel Xeon).", "Together these used 6.7 vCPU-minutes.", "Of these, the runs added for a study of the band edges with spin–orbit coupling (methods run: r²SCAN+SOC) used 3.2 vCPU-minutes.", "A calculation may also rest on runs that weren't added for it."]}}